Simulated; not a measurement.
{"formula": "Zn0.5Cu0.5WO4", "space_group": "P2/c", "property": "random alloy", "of": {"alloy": "Zn1-xCuxWO4", "x": 0.5}, "method": {"name": "r²SCAN on a special quasirandom cell of 96 atoms, at 0 K and without the entropy of mixing; the gap is HSE06's without spin–orbit coupling, from that cell's highest filled level to its lowest empty one", "program": "The DFT code, and icet 4.0 for the arrangement", "known_error": "In our tests on nine magnetic oxides of copper, HSE06's gap was always wider than the measured one, by 1.4 eV on average."}, "notes": ["The gap is that of one small arrangement, whose outermost levels may lie on a few atoms, so it can differ in a larger cell.", "In our tests two codes' mixing energies differed by up to 1.3 meV per atom, which here would be 0.03 eV in the interaction parameter.", "Without a U, r²SCAN's gap in a compound with moments on an open d shell can be several times too narrow, or missing.", "r²SCAN can choose the wrong magnetic order for an end member, or give one to a crystal that really has none.", "The distances are means over each shared site's 6 nearest atoms in the structure that is given, and leave out any bond that the cell has formed since.", "The formation energy is relative to fcc Cu, hcp Zn, bcc W and O₂ molecules."], "caution": "Some of these results are doubtful; see the notes after them.", "structure": {"cell": {"a": 4.687, "b": 5.806, "c": 4.884, "beta": 91.81}, "sites": [[{"Zn": 0.5, "Cu": 0.5}, "2e", 0, 0.1738, 0.25], ["W", "2f", 0.5, 0.6783, 0.25], ["O", "4g", 0.2427, 0.1301, 0.5887], ["O", "4g", 0.2835, 0.3944, 0.062]], "relaxed_in": "r²SCAN", "starting_structure": "one between the relaxed ZnWO4 and CuWO4, both begun in the structure of ZnWO4, which is a measured one from the Crystallography Open Database"}, "values": {"band_gap_eV": 3.43, "mixing_energy_meV_per_atom": 5.6, "interaction_parameter_eV_per_shared_site": 0.135, "formation_energy_eV_per_atom": -1.962, "net_spin_moment_μB_per_atom": 0.0, "mean_sizes_of_spin_moments_in_atomic_spheres_μB": {"Cu": 0.69}, "density_g_per_cm3": 7.84, "volume_Å3_per_atom": 11.03, "volume_above_vegards_law_percent": 0.1, "mean_lengths_of_the_given_structures_bonds_Å": {"Zn–O": 2.13, "Cu–O": 2.1}}, "ground_state": {"method": "r²SCAN", "program": "dft", "energy_above_hull_meV_per_atom": 8}, "notes_on_the_results": {"notes": ["The cell didn't keep the structure that is given, since it was strained by 5%, so its values are those of a distorted form.", "The cell's spins were started in the antiferromagnetic order that was found for CuWO4. No other start was tried, so a lower state may exist, and a real alloy's spins may be disordered. The mixing energy is taken from each end member's own lowest state, which for ZnWO4 has no moments.", "The search for the arrangement kept half of the Cu atoms on the sites of each direction of spin, as a random alloy has them on average. The cell is partly ordered, since its pairs' correlations miss a random alloy's by up to 0.50, so its mixing energy may differ from a random alloy's.", "The structure is the supercell's average, in ZnWO4's symmetry, and the atoms lie up to 0.17 Å from its sites. A learned potential took the relaxation's first steps, and DFT finished it.", "Another structure of this formula, one from the Materials Project in space group P1, lies 1 meV per atom above the crystal, which counts as a tie, and has nearly the same volume."]}, "run_times": {"this_property": ["r²SCAN single point, 10 runs (12 atoms): from 5 s (48 k-points) to 17 s (90 k-points, spin-polarised, light settings) on 4 vCPUs, summing to 2.1 min.", "r²SCAN single point, 20 runs (spin-polarised): from 7 s (24 atoms, 45 k-points, light settings) to 15 min (96 atoms, 48 k-points) on 16 vCPUs, summing to 20 min.", "r²SCAN relaxation (12 atoms, 72 k-points, 6 steps): 8 s on 4 vCPUs (AMD EPYC 9R45).", "r²SCAN relaxation, 6 runs (spin-polarised): from 16 s (12 atoms, 144 k-points, 8 steps) to 2.2 min (96 atoms, 12 k-points, 4 steps) on 16 vCPUs, summing to 5.9 min.", "r²SCAN single point with band energies, 3 runs (12 atoms, 72 k-points): from 8 s (bands at 49 k-points) to 22 s (bands at 139 k-points) on 4 vCPUs (Intel Xeon), summing to 44 s.", "r²SCAN single point with band energies, 5 runs (spin-polarised): from 22 s (24 atoms, 144 k-points, bands at 15 k-points) to 29 min (96 atoms, 48 k-points, bands at 36 k-points) on 16 vCPUs, summing to 41 min.", "r²SCAN+SOC single point with band energies (12 atoms, 48 k-points, bands at 14 k-points): 15 s on 4 vCPUs (Intel Xeon Platinum 8488C).", "The learned potential PET-MAD, first guess at the structure, which DFT may not use (12 atoms): 12 s on 4 vCPUs (Intel Xeon).", "The learned potential PET-OMat, relaxations of the shaken end members, with the choice of their supercell (96 atoms): 49 s on 4 vCPUs (AMD EPYC).", "icet and the learned potential PET-OMat, search for a special quasirandom structure, and its relaxation to start DFT from, 2 runs (96 atoms): 67 to 76 s each on 4 vCPUs (AMD EPYC).", "r²SCAN relaxation, unconverged (96 atoms, 12 k-points, spin-polarised, 6 steps): 8.5 min on 16 vCPUs (Intel Xeon).", "HSE06 single point with band energies (96 atoms, 4 k-points, bands at 3 k-points, spin-polarised): 28 min on 32 vCPUs (Intel Xeon).", "Together these used 35 vCPU-hours.", "Of these, the runs added for a random alloy's supercell (methods run: r²SCAN, a learned potential, HSE06) used 35 vCPU-hours.", "A calculation may also rest on runs that weren't added for it.", "Its runs, timed or not, include those on its pure end members."]}}